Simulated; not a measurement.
{"formula": "SrMgRh", "space_group": "I4/mmm", "property": "optical response and colour of a metal", "method": {"name": "r²SCAN", "program": "dft", "known_error": "In our tests on 21 metals, its reflectance near 633 nm missed the measured one by 4 percentage points in the median, but by 19 to 28 in copper, TiN and AuAl₂, and in an earlier test by 38 in VN."}, "notes": ["The spectrum is that of independent particles, without local fields or spin–orbit coupling. The free electrons' damping isn't calculated, but taken as 0.1 eV. The transitions between bands are smeared by 0.1 eV, and their lifetimes, which would smooth peaks and dips, are left out.", "A reflectance is a flat surface's at normal incidence, and the colour is that of its mirror reflection in daylight. They and ε are means over polarisations. The film is free-standing and has that mean ε, and the sunlight is AM1.5G. The sphere is far smaller than the wavelength, and a value for a range is a mean over photon energy. The dip is the lowest clear local minimum from 390 to 750 nm, and its place is only rough.", "The lowest plasmon is taken as the first energy at which ε₁ rises through zero with an ε₂ under 2, or under 5 if that zero is sharp. The strongest peak of energy loss can lie far higher."], "caution": "The crystal's structure or ground state is in some doubt; see the notes after the results.", "structure": {"cell": {"a": 4.25, "c": 16.15}, "sites": [["Sr", "4e", 0, 0, 0.1717], ["Mg", "4c", 0, 0.5, 0], ["Rh", "4e", 0, 0, 0.4001]], "relaxed_in": "r²SCAN", "starting_structure": "a calculated one from the Alexandria database"}, "values": {"unscreened_plasma_energy_of_free_electrons_eV": 3.41, "least_unscreened_plasma_energy_over_polarisations_eV": 2.75, "polarisation_of_plasmon_and_onset": "across c", "lowest_plasmon_eV": 6.54, "interband_onset_eV": null, "reflectance_percent": {"450 nm": 44, "550 nm": 51, "633 nm": 54, "650 nm": 55}, "permittivity_at_633_nm": {"ε1": -4.5, "ε2": 12}, "dip_in_reflectance": {"wavelength_nm": 460, "reflectance_percent": 43}, "interband_ε2": {"0.5 eV": 67, "0.75 eV": 41, "1 eV": 28, "1.25 eV": 20, "1.5 eV": 16, "2 eV": 12, "3 eV": 8.9, "5 eV": 2.5}, "plasmonic_quality_−ε1/ε2_at_633_nm": 0.36, "colour_CIELAB": {"L*": 76, "a*": 1, "b*": 7, "C*": 7}, "sunlight_absorbed_by_an_opaque_piece_percent": 42, "daylight_through_a_10_nm_film_percent": 39, "width_of_hyperbolic_range_eV": 0.0, "absorption_of_a_small_sphere_in_water_um2_per_um3": {"400 to 700 nm": 26, "700 to 1350 nm": 7.4}, "mean_interband_ε2_from_800_to_2500_nm": 32}, "ground_state": {"method": "r²SCAN", "program": "dft", "energy_above_hull_meV_per_atom": 46, "magnetic_order": "none"}, "notes_on_the_results": {"notes": ["The free electrons' plasma energy is 3.41 eV (3.7 across c and 2.8 along c). The plasmon is given for light polarised across c, where the crystal conducts best. With the transitions between bands, the lowest plasmon lies at 6.54 eV, where that polarisation's ε₁ rises through zero and ε₂, with the free electrons' part, is 1.4. By axis, the lowest plasmons are: 6.54 eV across c and 6.25 eV (a zero at 0.31 eV is too damped) along c.", "Up to 8 eV, the mean ε₂ of the transitions between bands has a local peak of 1.9 at 7.0 eV. For light polarised across c, the ε₂ of the transitions between bands is already over 1 at 0.3 eV, the lowest energy that is looked at, so no onset is given. A clear window, in which it stays under 1 just above the plasmon, is looked for only where the plasmon lies under 5 eV.", "At 633 nm, depending on the polarisation, it reflects 56% across c and 51% along c, a contrast of 5 points.", "The absorption of a small sphere of it in water has no strong, clear peak between 0.5 and 5 eV, but rises to 181 μm² per μm³ by 5 eV. The sphere's plasmon needs ε₁ near −3.5 and a small ε₂.", "From 2.31 eV to 2.68 eV, ε₁ is negative for one polarisation and positive for another, and that is the widest of several such stretches. But to count as hyperbolic it has to be larger in size than ε₂ in both, and no such range is 0.05 eV wide. Within that stretch it comes nearest at 2.52 eV, where ε is −2.8 + 7.9i across c and 0.66 + 11i along c.", "The remaining notes are on the crystal's structure and ground state.", "Another structure of this formula, one from Alexandria in space group P4/nmm, lies 16 meV per atom below the crystal."]}, "run_times": {"this_property": ["r²SCAN single point with independent-particle optics (6 atoms, 400 k-points, 200-point k-mesh for the optics, 100 bands, k·p interpolation between the k-points): 43 s on 4 vCPUs (Intel Xeon)."]}}